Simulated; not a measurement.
{"formula": "Ag3PSe4", "space_group": "Pmn2_1", "property": "point defect", "of": {"defect": "As on Se's site", "site": ["Se", "4b", 0.2252, 0.6372, 0.5032]}, "method": {"name": "r²SCAN supercell at one k-point, searched from several starting structures in PBEsol, corrected for its size, and set against HSE06's band edges", "program": "VASP 6.6.1, with our DFT code for the band edges and the permittivity, and pydefect 0.10.1 for the correction", "known_error": "Twenty-four acceptors' levels were 0.26 eV from measured ones on average, and mostly too deep; formation energies were 0.5 eV off for Schottky and Frenkel pairs, nearly all in halides, and a like calculation of neutral oxygen vacancies was 0.8 eV off."}, "notes": ["Charges from +1 to −1 were calculated, in a supercell of 48 atoms whose images lie 9.9 Å apart. There, at one mean-value k-point, away from Γ, VASP relaxed nine defect structures with PBEsol, and then, with r²SCAN, the best at each charge that the defect held. A relaxation stops, often at its first step in the second functional, once it is predicted to gain under 4 meV more in the first or 8 meV in the second, and that gain is counted. One that runs out of steps may have up to 50 meV left. The size correction (after Kumagai and Oba) uses a static permittivity of 10.7 to 11.8 by axis. Of three sites it is on the one that is lowest at a charge of −1, by 0.01 and 0.10 eV in PBEsol. Its other charges were started only there, and on another site its levels may differ.", "Only the nearest neighbours are listed, so longer bonds may be left out.", "The remaining notes are on the crystal's structure and ground state.", "r²SCAN puts Cu's and Ag's filled d levels too high, so such a compound's gap is typically 0.6 to 1.1 eV too narrow, and can close."], "caution": "Some of these results are doubtful; see the notes after them.", "values": {"host_band_gap_eV": 1.41, "stable_charges": [0, -1], "further_charges_may_be_stable": true, "transition_levels": [{"charges": "0/-1", "above_valence_band_eV": 0.82, "below_conduction_band_eV": 0.59}], "formation_energy_with_fermi_level_at_valence_band_top_eV": {"0": 1.41, "-1": 2.23}, "formation_energy_with_fermi_level_in_mid_gap_eV": 1.41, "growth_for_these_energies": {"favours_the_defect": "most", "chemical_potentials_from_elements_at_0_K_eV": {"As": -0.35, "Se": 0.0}, "in_equilibrium_with": ["solid Ag₂PSe₃ from the Materials Project", "solid Ag₇PSe₆ from the Materials Project", "solid As₂Se₃ from the Materials Project"]}, "unpaired_electrons": {"0": 1, "-1": 0}, "capture_of_a_carrier": {"charge_before": -1, "captures": "hole", "zero_phonon_line_eV": 0.82, "relaxation_energy_eV": 0.15, "mean_phonon_energy_meV": 32, "huang_rhys_factor": null, "classical_barrier_to_nonradiative_capture_eV": 0.72, "emission_peak_if_radiative_eV": 0.67, "emission_width_at_300_K_eV": 0.22}}, "structure": {"cell": {"a": 7.959, "b": 7.343, "c": 6.674}, "sites": [["Ag", "2a", 0, 0.1622, 0], ["Ag", "4b", 0.2045, 0.2793, 0.3778], ["P", "2a", 0, 0.7984, 0.4077], ["Se", "2a", 0, 0.0645, 0.5694], ["Se", "2a", 0, 0.8105, 0.0744], ["Se", "4b", 0.2252, 0.6372, 0.5032]], "relaxed_in": "r²SCAN", "starting_structure": "a calculated one from the Materials Project"}, "ground_state": {"method": "r²SCAN", "program": "our DFT code", "energy_above_hull_meV_per_atom": 2, "magnetic_order": "none"}, "notes_on_the_results": {"notes": ["Aligned by the mean electrostatic potential, HSE06's valence-band top lies 0.38 eV below r²SCAN's, and its conduction-band bottom 0.21 eV above r²SCAN's, whose gap is 0.82 eV with the supercell's settings. Unless it is said below, a deep level stays put while those edges move, so its depth changes by that edge's shift.", "At a charge of −1, it has 1 P at 2.24 Å and 3 Ag at 2.52 to 2.57 Å, where Se had 1 P at 2.24 Å and 3 Ag at 2.63 to 2.76 Å. At a charge of 0, with one unpaired electron and 38% of the atoms' spin on one As, it has 1 P at 2.29 Å and 3 Ag at 2.57 Å, where Se had 1 P at 2.24 Å and 3 Ag at 2.63 to 2.76 Å. At a charge of +1, it has 1 P at 2.31 Å and 3 Ag at 2.53 to 2.57 Å, where Se had 1 P at 2.24 Å and 3 Ag at 2.63 to 2.76 Å.", "These energies put the crystal 2 meV per atom above its competing phases of other formulas, which is within the functional's error, so it is taken as level with them, which narrows the chemical potentials' range or fixes them.", "At a charge of −1 the defect can capture a hole from the valence-band top, which frees 0.82 eV. The atoms then move, by 6.4 amu^½ Å in mass-weighted distance, and give 0.15 eV to phonons, so the emission peaks at 0.67 eV. Of that relaxation, 0.05 eV is the correction for the cell's size, mostly for the ions' polarisation beyond it. The motion and its forces are only those within the cell. By the forces that set off that motion, the phonons' mean energy is 32 meV, and so the Huang–Rhys factor is 4.8. That makes the band 0.16 eV wide at half its height in the cold, and 0.22 eV at 300 K. The two states' parabolas cross 0.72 eV up, which is the classical barrier to capture without light. Any error in HSE06's gap passes into these energies. Stiff modes rule the phonons' mean energy, and far softer ones the atoms' motion, so that Huang–Rhys factor can't be trusted. In our tests in GaN, this method's emission peaks were 0.15 to 0.9 eV too low.", "The energy at a charge of +1 turns on whether one of its orbitals shifts with a band edge from r²SCAN to HSE06, so neither that nor its levels are settled. Whether a charge more positive than 0 is stable isn't known, since that turns on an energy that this method can't give.", "These numbers aren't settled, and are only for information. With the Fermi level at the valence-band top, the formation energy came out at 1.20 eV at a charge of +1. Counted from the valence-band top, the runs put the level (+1/0) at 0.21 eV.", "The remaining notes are on the crystal's structure and ground state.", "The crystal's relaxation moved far from the starting structure."]}, "run_times": {"this_property": ["Our DFT code, r²SCAN single point (16 atoms, 36 k-points): 24 s on 4 vCPUs (AMD EPYC).", "Our DFT code, HSE06 single point with band energies (16 atoms, 54 k-points, bands at 1 k-point): 6.0 min on 16 vCPUs (Intel Xeon).", "Our DFT code, r²SCAN single point with band energies (16 atoms, 54 k-points, bands at 4 k-points): 28 s on 4 vCPUs (AMD EPYC).", "Our DFT code, r²SCAN DFPT Γ-point phonons, permittivity and Born charges with their ground state (16 atoms, 72 k-points, 252-point k-mesh for the density and further k-points of its own for the field's response): 6.7 min on 16 vCPUs (Intel Xeon).", "pydefect, finite-size charge corrections, 9 runs: 1 to 2 s each on 4 vCPUs (AMD EPYC), summing to 17 s.", "Its runs, timed or not, include those on the perfect crystal, and any on an element, but not those behind its hull of competing phases."]}}